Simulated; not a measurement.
{"property": "formation energy and charge levels of a defect in a 2D semiconductor or insulator", "host": "monolayer PtS₂ (1T)", "formula": "PtS2", "defect": "an interstitial of Co inside the layer", "symbol": "Co_i", "series": ["Interstitials in monolayer PtS₂, with what is put in changing", "Monolayers with Co as an interstitial, with the host changing"], "method": "Plane-wave PAW DFT in our DFT code, on a free-standing monolayer that repeats only in its plane, with no symmetry and no vibrations. r²SCAN+rVV10 made 116 rough relaxations in a cell of 36 sites at one k-point, from different sites, remade bonds, random moves and net spins, and from the lowest neutral shapes among 120 relaxations in a learned potential. The search had no starts from the learned potential PET-MAD. In 3,051 other cases its starts gave a neutral form over 0.1 eV (4% of a typical gap) below the other first starts' in 1.0%, and such a form of another defect in 2.4%. That test covered only neutral states. r²SCAN+rVV10 relaxed the lowest few at each charge in the main cell of 75 sites at Γ, and HSE06, which has no dispersion here, relaxed the lowest few of those, and each charge's shape at the next. r²SCAN+rVV10 also tried HSE06's lowest. rev-vdW-DF2 relaxed only r²SCAN+rVV10's lowest, or failing that HSE06's. Each of these three functionals has its own lattice, which is held. Forces were brought under 0.025 eV/Å. The charges from −2 to +2 were tried. The screened hybrid is a single point on HSE06's structure. It is r²SCAN with a share of exact exchange that follows the sheet's calculated screening, from 7% at short range to 100% at long range. Spin–orbit coupling is only in the values that name it, which are single points with any moment along the normal. Each listed charge's lowest state in the main cell was tested by our DFT code's search for lower electronic states. A charged cell is corrected to a lone defect by our own form of the dielectric-slab correction (after Komsa and others, Phys. Rev. X 4, 031044), with r²SCAN+rVV10's static polarisabilities and the far atoms' potentials.", "lab_check_and_known_error": "This kind missed its lab check for levels, sites and ionisation energies, and passed it for the type of doping. The levels were measured by tunnelling in Mo and W dichalcogenides on substrates, while these sheets are free, and are themselves uncertain by 0.1 to 0.35 eV. With spin–orbit shifts added, HSE06's one-electron levels missed 21 measured depths by 0.30 eV on average (14% of the gap, against a mark of 10%), mostly by being shallower, and ordered 87% of clearly different pairs rightly. Its charge transition levels missed 12 by 0.29 eV (15%), the screened hybrid's by 0.27 (14%), and both ordered only 55% rightly. HSE06 had the measured type of doping in 24 of 26 cases, and the site, shape or spin in 10 of 14, some of them measured on thicker crystals, and two hosts' ionisation energies missed by 3% on average. Before doubtful measurements were set aside those were 25 of 29, 10 of 15 and, for three hosts, 6%. No formation energy was checked against a measurement. In r²SCAN+rVV10, and mostly in Mo and W dichalcogenides, a cell about twice as large moved formation energies and levels by 0.02 eV on average (under 1% of the mean energy or gap), though a shallow carrier's can move by 0.2. In that functional VASP repeated 49 formation energies to 0.02 eV on average (0.7% of their mean size), and 99 levels to under 0.01 eV (0.3% of the gap). In 59 cases from across this kind, a search with three times the starts found an HSE06 state that was over 0.1 eV lower (4% of a typical gap) at 10 of 195 charges, by up to 0.85 eV, though at none in a Mo or W dichalcogenide.", "definitions": "A defect counts as named while its guests stay near their sites and no other atom leaves its own by most of a bond. Other defects of the same atoms, such as swaps, weren't searched in full. Charge transition levels are thermodynamic, between the lowest shapes and spins found at each charge, and include the weakly screened energy of charging a sheet in vacuum. Of the band gaps, only the screened hybrid's and G₀W₀'s have that energy too, so a level just beyond another method's edge (a negative depth) can be inside a free sheet's gap. The screened hybrid's depths can be a few tenths of an eV too large, as its gap is mostly wider than G₀W₀'s and lacks spin–orbit coupling. A substrate or a dielectric would narrow the gap, and make donors and acceptors shallower. A carrier spreads over the cell if its mean weight on the outer half of the atoms is over 60% of that on all. A charge that is only such a carrier isn't counted, and a method that doesn't hold a charge has no value for its levels. A defect that is positive at mid-gap acts as a donor, and one that is negative as an acceptor, while a neutral one may still be a deep trap. There two charges are given where a level lies within 0.1 eV, and a neutral defect's spread carrier counts as given up. The screening length is 2π times the in-plane polarisability. One-electron levels are Kohn–Sham eigenvalues above that method's valence band, aligned by the far atoms with no charge correction. They're among the ten bands on either side of the last filled one, less those that spread over the cell. Without spin or spin–orbit coupling each holds two electrons. HSE06's solid reservoirs have r²SCAN+rVV10's cells, which are scaled to its own minimum unless they hold layers, chains or molecules. In a limit that is rich in one of the host's elements, the monolayer sets the other's, and no further compound is considered. A method in which the monolayer is unstable against its elements has no such limits. Heights count from the bent sheet, and nearest atoms are in Å from the defect's middle, with z along the normal. Moments are Hirshfeld's. A small v is a vacancy.", "notes": ["HSE06 suits metals poorly, so its formation energies that rest on metallic Pt are less sure, though the levels don't rest on that. In HSE06, r²SCAN+rVV10 and rev-vdW-DF2 that metal has a cohesion of about 4.9, 6.1 and 5.9 eV an atom.", "The functionals differ over magnetic metals, and HSE06 suits them least, so formation energies from metallic Co are less sure, though the levels don't rest on that. In HSE06, r²SCAN+rVV10 and rev-vdW-DF2 that metal has 2.0, 1.7 and 1.6 μB, and a cohesion of 3.2, 4.9 and 5.2 eV an atom.", "Co_i(+1) has another spin within 0.05 eV in HSE06, so its spin is undecided.", "Co_i(-1) has another spin within 0.05 eV in HSE06, so its spin is undecided.", "In HSE06 the level to the charge +2 lies well inside the valence band, and isn't listed.", "In HSE06 the level to the charge -2 lies well inside the conduction band, and isn't listed."], "host_values": {"lattice_constants_Å": {"HSE06": [3.525], "r²SCAN+rVV10": [3.524], "rev-vdW-DF2": [3.551]}, "bonds_in_HSE06_Å": {"Pt–S": [2.38]}, "band_gap_eV": {"HSE06": 2.69, "screened hybrid": 3.16, "r²SCAN+rVV10": 2.06, "rev-vdW-DF2": 1.76, "r²SCAN+rVV10 with spin–orbit coupling": 2.02, "G₀W₀ from r²SCAN, on HSE06's structure": 3.03}, "valence_band_from_the_vacuum_eV": {"HSE06": -7.02, "screened hybrid": -7.26, "r²SCAN+rVV10": -6.68, "rev-vdW-DF2": -6.56, "r²SCAN+rVV10 with spin–orbit coupling": -6.6}, "static_screening_length_in_r²SCAN+rVV10_Å": 37.1, "carriers_trapped_by_the_perfect_sheet": {"about": "In the same cells and methods, the sheet with no defect was searched for a pair of holes or of electrons that traps itself, from joined atoms and broken bonds, and in HSE06 for a single carrier, from a few distortions. A positive depth means that they are lower trapped than in the band, and a negative one that the state is metastable. No barrier to trapping was calculated, and none of this was checked against a measurement.", "states": [{"carriers": "an electron", "structure_in_HSE06": "No bond is made or broken. The largest moment is 0.37 μB, on Pt.", "transition": "(0/-1)", "below_the_conduction_band_eV": {"HSE06": -0.29, "screened hybrid": 0.0}}, {"carriers": "a hole", "structure_in_HSE06": "No bond is made or broken. The largest moment is 0.27 μB, on S.", "transition": "(+1/0)", "above_the_valence_band_eV": {"HSE06": -0.38}}]}, "formation_energy_eV_per_formula_unit": {"HSE06": -1.43, "r²SCAN+rVV10": -1.1, "rev-vdW-DF2": -0.99}}, "formation_energy_when_neutral_eV": {"from hcp Co": {"HSE06": 0.92, "r²SCAN+rVV10": 1.59, "rev-vdW-DF2": 2.02}}, "energy_released_as_the_free_neutral_atom_joins_the_sheet_eV": {"HSE06": 2.32, "r²SCAN+rVV10": 3.3, "rev-vdW-DF2": 3.15}, "charge_with_the_Fermi_level_at_mid_gap": {"HSE06": "0", "screened hybrid": "0", "r²SCAN+rVV10": "0", "rev-vdW-DF2": "0"}, "charges_stable_within_the_gap": {"HSE06": [1, 0, -1], "screened hybrid": [1, 0, -1]}, "charge_transition_levels": [{"transition": "(+1/0)", "caution": "Some of these results are doubtful; see the notes after them.", "from_the_vacuum_eV": {"HSE06": -6.8, "screened hybrid": -6.7, "r²SCAN+rVV10": -6.56, "rev-vdW-DF2": -6.46, "r²SCAN+rVV10 with spin–orbit coupling": -6.56}, "above_the_valence_band_eV": {"HSE06": 0.22, "screened hybrid": 0.56, "r²SCAN+rVV10": 0.12, "rev-vdW-DF2": 0.11, "r²SCAN+rVV10 with spin–orbit coupling": 0.04}, "below_the_conduction_band_eV": {"HSE06": 2.47, "screened hybrid": 2.6, "r²SCAN+rVV10": 1.94, "rev-vdW-DF2": 1.65, "r²SCAN+rVV10 with spin–orbit coupling": 1.98}, "notes_on_the_results": {"caution": ["At the charge +1 the same atoms were 0.2 eV lower as another defect, in r²SCAN+rVV10's rough search, which isn't counted."]}}, {"transition": "(0/-1)", "from_the_vacuum_eV": {"HSE06": -5.1, "screened hybrid": -5.14, "r²SCAN+rVV10": -5.09, "rev-vdW-DF2": -5.08, "r²SCAN+rVV10 with spin–orbit coupling": -5.1}, "above_the_valence_band_eV": {"HSE06": 1.92, "screened hybrid": 2.13, "r²SCAN+rVV10": 1.59, "rev-vdW-DF2": 1.48, "r²SCAN+rVV10 with spin–orbit coupling": 1.5}, "below_the_conduction_band_eV": {"HSE06": 0.77, "screened hybrid": 1.03, "r²SCAN+rVV10": 0.47, "rev-vdW-DF2": 0.28, "r²SCAN+rVV10 with spin–orbit coupling": 0.51}}], "agreement_of_the_methods": "HSE06, r²SCAN+rVV10 and rev-vdW-DF2 agree on the sign of the formation energy from the elements, and span 1.10 eV, or 54% of the largest. HSE06, screened hybrid, r²SCAN+rVV10 and rev-vdW-DF2 agree on its charge at mid-gap. From the vacuum, the 4 functionals' (+1/0) levels span 0.34 eV, or 13% of HSE06's gap. From the vacuum, the 4 functionals' (0/-1) levels span 0.06 eV, or 2% of HSE06's gap.", "states": [{"charge": 1, "method": "HSE06", "net_spin_μB": 2, "structure": "One Pt lies 1.60 Å along the normal and 0.14 Å sideways from a site of Pt, with 3 S at 2.25 Å and 1 Co at 2.60 Å. From it, that site's other neighbours are 3 S at 3.66 and 3.82 (×2) Å. One Co lies 0.99 Å along the normal from a site of Pt, with 3 S at 2.30 Å and 1 Pt at 2.60 Å.", "largest_moments_μB": ["Co 2.59", "Pt -0.18", "S -0.15", "S -0.14", "S 0.05"], "Bader_charges_e": ["Pt +0.20", "Co +1.00"], "one_electron_levels_in_the_gap_eV": {"HSE06": ["0.92: up, empty, 59% on S, 39% on Pt", "1.31: up, empty, 54% on S, 45% on Pt", "2.61: up, empty, 58% on S, 42% on Pt", "0.10: down, filled, 67% on S, 31% on Pt", "1.28: down, empty, 54% on S, 45% on Pt", "2.58: down, empty, 57% on S, 42% on Pt"], "r²SCAN+rVV10 with spin–orbit coupling": ["0.04: filled", "0.07: filled", "0.17: filled", "0.46: empty", "0.81 (×2): empty", "1.76: empty", "1.84 (×2): empty", "1.95 (×2): empty"]}, "charge_correction_eV": 0.81, "nearest_atoms": ["Pt 0.00 0.09 -1.61", "Co 0.00 -0.05 0.99", "S 2.05 0.99 -1.44", "S -2.05 0.99 -1.44", "S 0.00 -2.15 -1.39", "S 0.00 2.21 1.37", "S 1.96 -1.16 1.42", "S -1.96 -1.16 1.42", "Pt 1.76 -3.05 -0.01", "Pt -1.76 -3.05 -0.01", "Pt -1.77 2.97 -0.04", "Pt 1.77 2.97 -0.04", "Pt 3.55 -0.05 0.04", "Pt -3.55 -0.05 0.04"], "next_states_found": [{"higher_by_eV": {"HSE06": 0.0}, "net_spin_μB": 4, "structure": "One Pt lies 1.68 Å along the normal and 0.11 Å sideways from a site of Pt, with 3 S at 2.24 (×2) and 2.26 Å and 1 Co at 2.62 Å. From it, that site's other neighbours are 3 S at 3.72 and 3.85 (×2) Å. One Co lies 0.95 Å along the normal from a site of Pt, with 3 S at 2.30 Å and 1 Pt at 2.62 Å."}, {"higher_by_eV": {"HSE06": 0.27}, "net_spin_μB": 4, "structure": "One Pt lies 1.33 Å along the normal and 0.32 Å sideways from a site of Pt, with 3 S at 2.25 (×2) and 2.29 Å and 1 Co at 2.51 Å. From it, that site's other neighbours are 3 S at 3.17 and 3.70 (×2) Å. One Co lies 1.15 Å along the normal and 0.05 Å sideways from a site of Pt, with 3 S at 2.21 and 2.25 (×2) Å and 1 Pt at 2.51 Å."}]}, {"charge": 0, "method": "HSE06", "net_spin_μB": 3, "structure": "One Pt lies 1.45 Å along the normal and 0.29 Å sideways from a site of Pt, with 3 S at 2.25 (×2) and 2.27 Å and 1 Co at 2.52 Å. From it, that site's other neighbours are 3 S at 3.43 and 3.77 (×2) Å. One Co lies 1.05 Å along the normal from a site of Pt, with 3 S at 2.30 Å and 1 Pt at 2.52 Å.", "largest_moments_μB": ["Co 2.59", "Pt 0.09", "S 0.05", "S 0.05", "S 0.05"], "Bader_charges_e": ["Pt +0.18", "Co +0.99"], "one_electron_levels_in_the_gap_eV": {"HSE06": ["0.10: up, filled, 72% on S, 18% on Pt, 10% on Co", "0.39: up, filled, 66% on S, 31% on Pt", "1.87: up, empty, 50% on S, 49% on Pt", "0.33: down, filled, 65% on S, 33% on Pt", "1.91: down, empty, 50% on S, 49% on Pt"], "r²SCAN+rVV10 with spin–orbit coupling": ["0.03: filled", "0.10: filled", "0.20: filled", "0.27: filled", "0.30: filled", "0.34: filled", "0.43: filled", "1.17: empty", "1.22: empty", "1.92: empty", "2.00 (×2): empty"]}, "nearest_atoms": ["Pt 0.00 0.20 -1.45", "Co 0.00 -0.10 1.05", "S 2.13 0.91 -1.43", "S -2.13 0.91 -1.43", "S 0.00 -2.08 -1.35", "S 0.00 2.16 1.36", "S 1.98 -1.20 1.44", "S -1.98 -1.20 1.44", "Pt 1.77 -3.07 -0.01", "Pt -1.76 -3.07 -0.01", "Pt -1.78 2.91 -0.05", "Pt 1.78 2.91 -0.05", "Pt 3.61 -0.10 0.07", "Pt -3.61 -0.10 0.07"], "next_states_found": [{"higher_by_eV": {"HSE06": 0.17}, "net_spin_μB": 5, "structure": "One Pt lies 1.73 Å along the normal from a site of Pt, with 3 S at 2.28 Å and 1 Co at 2.58 Å. From it, that site's other neighbours are 3 S at 3.82 Å. One Co lies 0.86 Å along the normal from a site of Pt, with 3 S at 2.29 Å and 1 Pt at 2.58 Å."}, {"higher_by_eV": {"HSE06": 0.22}, "net_spin_μB": 1, "structure": "One Pt lies 1.71 Å along the normal from a site of Pt, with 3 S at 2.28 Å and 1 Co at 2.59 Å. From it, that site's other neighbours are 3 S at 3.81 Å. One Co lies 0.88 Å along the normal from a site of Pt, with 3 S at 2.29 Å and 1 Pt at 2.59 Å. Its moments are opposed (a broken-symmetry state), so this isn't a true gap between multiplets."}]}, {"charge": -1, "method": "HSE06", "net_spin_μB": 4, "structure": "One Pt lies 1.57 Å along the normal and 0.22 Å sideways from a site of Pt, with 3 S at 2.27 (×2) and 2.32 Å and 1 Co at 2.49 Å. From it, that site's other neighbours are 3 S at 3.55 and 3.79 (×2) Å. One Co lies 0.91 Å along the normal from a site of Pt, with 3 S at 2.29 Å and 1 Pt at 2.49 Å.", "largest_moments_μB": ["Co 2.58", "Pt 0.56", "S 0.20", "S 0.07", "S 0.06", "S 0.06", "S 0.06"], "Bader_charges_e": ["Pt +0.04", "Co +0.99"], "one_electron_levels_in_the_gap_eV": {"HSE06": ["0.03 (×2): up, filled, 73% on S, 22% on Pt, 6% on Co", "0.16 (×2): up, filled, 70% on S, 28% on Pt", "0.20: up, filled, 69% on S, 19% on Pt, 12% on Co", "0.85: up, filled, 58% on S, 40% on Pt", "1.19: up, filled, 54% on S, 45% on Pt", "0.26: down, filled, 63% on S, 32% on Pt, 5% on Co", "0.30: down, filled, 63% on S, 35% on Pt", "0.91: down, filled, 58% on S, 41% on Pt", "2.42: down, empty, 50% on S, 49% on Pt"], "r²SCAN+rVV10 with spin–orbit coupling": ["0.03: filled", "0.06: filled", "0.10 (×2): filled", "0.25: filled", "0.30: filled", "0.36: filled", "0.49: filled", "0.56: filled", "0.74: filled", "0.77: filled", "1.07: filled", "1.62: empty"]}, "charge_correction_eV": 0.82, "nearest_atoms": ["Pt 0.00 0.11 -1.57", "Co 0.00 -0.11 0.91", "S 2.09 0.98 -1.43", "S -2.09 0.98 -1.43", "S 0.00 2.13 1.34", "S 1.96 -1.21 1.39", "S -1.96 -1.21 1.39", "S 0.00 -2.20 -1.32", "Pt 1.76 -3.12 0.01", "Pt -1.76 -3.13 0.01", "Pt -1.78 2.92 -0.03", "Pt 1.78 2.92 -0.03", "Pt 3.58 -0.11 0.03", "Pt -3.58 -0.11 0.03"], "next_states_found": [{"higher_by_eV": {"HSE06": 0.03}, "net_spin_μB": 2, "structure": "One Pt lies 1.57 Å along the normal and 0.22 Å sideways from a site of Pt, with 3 S at 2.27 (×2) and 2.32 Å and 1 Co at 2.49 Å. From it, that site's other neighbours are 3 S at 3.56 and 3.79 (×2) Å. One Co lies 0.91 Å along the normal from a site of Pt, with 3 S at 2.28 and 2.30 (×2) Å and 1 Pt at 2.49 Å. Its moments are opposed (a broken-symmetry state), so this isn't a true gap between multiplets."}]}], "lowest_neutral_shapes_of_the_search": [{"method": "r²SCAN+rVV10, roughly, in the small cell", "above_the_lowest_eV": 0.0, "net_spin_μB": 3, "structure": "One Pt lies 1.47 Å along the normal and 0.26 Å sideways from a site of Pt, with 3 S at 2.25 (×2) and 2.28 Å and 1 Co at 2.49 Å. From it, that site's other neighbours are 3 S at 3.47, 3.70 and 3.73 Å. One Co lies 1.00 Å along the normal from a site of Pt, with 3 S at 2.25 Å and 1 Pt at 2.49 Å."}, {"method": "r²SCAN+rVV10, roughly, in the small cell", "above_the_lowest_eV": 0.17, "net_spin_μB": 5, "structure": "One Pt lies 1.69 Å along the normal from a site of Pt, with 3 S at 2.27 Å and 1 Co at 2.54 Å. From it, that site's other neighbours are 3 S at 3.76 Å. One Co lies 0.85 Å along the normal from a site of Pt, with 3 S at 2.24 Å and 1 Pt at 2.54 Å."}, {"method": "r²SCAN+rVV10, roughly, in the small cell", "above_the_lowest_eV": 0.49, "net_spin_μB": 3, "structure": "One Pt lies 1.71 Å along the normal and 0.44 Å sideways from a site of Pt, with 3 S at 2.26 (×2) and 2.37 Å and 1 Co at 2.43 Å. From it, that site's other neighbours are 3 S at 3.34, 3.91 and 3.93 Å. One Co lies 0.63 Å along the normal and 0.18 Å sideways from a site of Pt, with 4 S at 2.23 (×2), 2.25 and 2.39 Å and 1 Pt at 2.43 Å."}, {"method": "r²SCAN+rVV10, roughly, in the small cell", "above_the_lowest_eV": 0.74, "net_spin_μB": 3, "structure": "One Pt lies 0.98 Å along the normal and 0.37 Å sideways from a site of Pt, with 4 S at 2.25 (×2), 2.32 and 2.46 Å and 1 Co at 2.53 Å. From it, that site's other neighbours are 2 S at 3.62 Å. One Co lies 0.91 Å along the normal and 1.26 Å sideways from a site of Pt, with 3 S at 2.17 (×2) and 2.39 Å and 3 Pt at 2.53 and 2.71 (×2) Å."}], "run_times": ["r²SCAN+rVV10 single point in our DFT code (36 atoms): 13 s on 4 vCPUs (AMD EPYC).", "r²SCAN+rVV10 rough relaxations of the search, up to eight in turn, in our DFT code, 22 runs (37 atoms): 89 to 900 s each on 4 vCPUs (AMD EPYC 9755).", "relaxations with a learned potential, and not DFT (37 atoms): 7 s on one shared H100.", "r²SCAN+rVV10 single point in our DFT code, 7 runs (75 to 76 atoms): 23 to 150 s each on 16 vCPUs (AMD EPYC, AMD EPYC 9755).", "r²SCAN+rVV10 relaxation in our DFT code, 16 runs (76 atoms): 122 to 372 s each on 16 vCPUs (AMD EPYC 9755, Intel Xeon 6975P-C, Intel Xeon Platinum 8488C).", "HSE06 single point in our DFT code (75 atoms): 12 s on one H200.", "HSE06 relaxation in our DFT code, 24 runs (76 atoms): 14 to 40 s each on one H100.", "HSE06 search for a lower electronic state in our DFT code, 5 runs (76 atoms): 28 to 49 s each on one H100.", "r²SCAN+rVV10 search for a lower electronic state in our DFT code, 5 runs (76 atoms): 255 to 352 s each on 16 vCPUs (AMD EPYC 9755).", "screened hybrid single point in our DFT code (75 atoms): 20 s on one H200.", "screened hybrid single point with a search for a lower electronic state in our DFT code, 5 runs (76 atoms): 62 to 79 s each on one H100.", "rev-vdW-DF2 single point in our DFT code (75 atoms): 12 s on 16 vCPUs (AMD EPYC).", "rev-vdW-DF2 relaxation with a search for a lower electronic state in our DFT code, 5 runs (76 atoms): 126 to 205 s each on 16 vCPUs (AMD EPYC 9755, Intel Xeon 6975P-C).", "r²SCAN+rVV10 spin–orbit single point in our DFT code (75 atoms): 12 s on one H200.", "r²SCAN+rVV10 spin–orbit single point with a search for a lower electronic state in our DFT code, 5 runs (76 atoms): 22 to 49 s each on one H100."]}